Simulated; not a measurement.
{"material": "amorphous Si₀.₉Al₀.₁O₁.₉₅ on InAlAs₂", "family": "amorphous insulators on silicon, germanium and other cubic channels", "design": {"channel": "InAlAs2", "host": "Si", "guest": "Al", "share": 0.1, "nitrogen": 0}, "what": "one periodic stack of amorphous Si₀.₉Al₀.₁O₁.₉₅ and InAlAs₂(001), with two interfaces", "formula": "Al30In24As40O119Si49", "method": "A stack is periodic, with two abrupt interfaces on InAlAs₂(001), and has no native oxide, interlayer, hydrogen or fixed charge. Both of the channel's faces end in Al and In. The insulator has just enough extra anions to take the electrons of the faces' cut bonds. The channel is an unstrained, ordered cell of eight atoms, and not a random alloy. The insulator was melted and quenched between the faces by the learned potential PET-MAD, with every mass set to 25 u, under restraints that keep the channel whole, its back bonds free of anions, the anions apart and the film unpolarised. Then r²SCAN relaxed it for up to about eight steps at one k-point, with the channel's inner planes held, and lined up the two sides by the potentials at their atoms. The insulator's edges are medians over 6 cells of the glass alone, which PET-MAD quenched and r²SCAN relaxed. They are from PBE0 with 1/ε∞ of exact exchange, in one snapshot of PET-MAD's zero-point and 300 K vibrations. The channel's edges are HSE06's at r²SCAN's lattice, with the valence edge raised as spin–orbit coupling raises r²SCAN's. The code is our DFT code, but for the channel's lattice and spin–orbit shift and the glass's ε∞, which are VASP's.", "check_against_measurements": {"summary": "This method failed its check, against internal photoemission from one group on 12 channels and photoemission from seven groups on silicon. Between channels, a change in the insulator's conduction edge over the channel's valence edge was 0.68 eV off (root mean square), where 0.5 was allowed and predicting no change gives 0.70. A change of insulator was 0.69 eV off for electrons, against 0.64, and 0.87 for holes, against 0.92. Without silica, both were about twice as far off as predicting no change. Against internal photoemission, the conduction edges of insulators other than silica lay 0.5 eV too low on silicon, on average, and 0.5 eV too high on germanium. Barriers for holes were 0.7 eV too high on average, and Al₂O₃'s and HfO₂'s on silicon 0.9 to 2.3 eV too high. Nine of the alloy channels weren't compared, SiGe among them. The channel's gap, which the barrier for electrons subtracts, is unchecked, as are the density, the permittivity and the bonds.", "properties": {}}, "caveats": ["The potential feels no long-range field, and it sets where the ions near the interface end up, and so the interface's dipole. Melting eight pairs again in r²SCAN moved their mean barriers by up to 0.7 eV, and the standard errors leave that out.", "A stack has a gap if r²SCAN gives it over 0.3 eV at its one k-point. The others are averaged in, and the mean is unsound if they are the majority.", "By our own rule, a cell is partly crystallised if its cations' strongest Bragg peak is over half a perfect crystal's. Glassy ones have 0.15 to 0.4 of it, and some lie between.", "The hybrid's gaps of these glasses can miss those of real films by about 2 eV either way. Silica's is 9.9 eV against a measured 8.9 (Afanas'ev and Stesmans, 2000)."], "this_stack": {"electron_barrier_ev": 4.225, "hole_barrier_ev": 3.733, "r2scan_gap_at_one_k_point_ev": 1.697}, "mean_of_all_stacks": {"electron_barrier_ev": 3.741, "hole_barrier_ev": 4.214, "percent_with_a_gap": 100.0}, "partly_crystallised": false, "strongest_bragg_peak_of_the_cations": 0.151, "mean_atom_of_the_channel_faces": {"bonds_to_insulator_anions": 2.125, "bonds_to_insulator_cations": 0.188, "bonds_along_the_face": 0.0, "share_with_under_four_bonds": 0.188}, "largest_force_left_ev_angstrom": 0.037, "quench_ps": 13.8, "structure_from_learned_potential": {"lattice_angstrom": [[11.771, 0.0, 0.0], [0.0, 11.771, 0.0], [0.0, 0.0, 34.763]], "sites_fractional": [["Al", 0.0388, 0.0095, 0.4324], ["In", 0.2517, 0.2521, 0.435], ["Al", 0.0605, 0.5235, 0.42], ["In", 0.2581, 0.7531, 0.4075], ["Al", 0.5538, 0.0378, 0.4267], ["In", 0.7671, 0.2446, 0.4123], ["Al", 0.4754, 0.4591, 0.4288], ["In", 0.7911, 0.7736, 0.4192], ["As", 0.1363, 0.3718, 0.3803], ["As", 0.3929, 0.1274, 0.3879], ["As", 0.1107, 0.8862, 0.3781], ["As", 0.4094, 0.62, 0.3817], ["As", 0.6148, 0.376, 0.3806], ["As", 0.9072, 0.1209, 0.3753], ["As", 0.6331, 0.8849, 0.3825], ["As", 0.9051, 0.6228, 0.381], ["Al", 0.009, 0.2593, 0.3377], ["In", 0.2608, 0.0114, 0.3397], ["Al", 0.0022, 0.7534, 0.3368], ["In", 0.2602, 0.5061, 0.3384], ["Al", 0.4987, 0.2487, 0.3402], ["In", 0.759, 0.0091, 0.3364], ["Al", 0.5113, 0.755, 0.3394], ["In", 0.7533, 0.5032, 0.3396], ["As", 0.1142, 0.125, 0.2963], ["As", 0.3858, 0.375, 0.2963], ["As", 0.1142, 0.625, 0.2963], ["As", 0.3858, 0.875, 0.2963], ["As", 0.6142, 0.125, 0.2963], ["As", 0.8858, 0.375, 0.2963], ["As", 0.6142, 0.625, 0.2963], ["As", 0.8858, 0.875, 0.2963], ["Al", 0.0, 0.0, 0.254], ["In", 0.25, 0.25, 0.254], ["Al", 0.0, 0.5, 0.254], ["In", 0.25, 0.75, 0.254], ["Al", 0.5, 0.0, 0.254], ["In", 0.75, 0.25, 0.254], ["Al", 0.5, 0.5, 0.254], ["In", 0.75, 0.75, 0.254], ["As", 0.1142, 0.375, 0.2116], ["As", 0.3858, 0.125, 0.2116], ["As", 0.1142, 0.875, 0.2116], ["As", 0.3858, 0.625, 0.2116], ["As", 0.6142, 0.375, 0.2116], ["As", 0.8858, 0.125, 0.2116], ["As", 0.6142, 0.875, 0.2116], ["As", 0.8858, 0.625, 0.2116], ["Al", 0.0, 0.25, 0.1693], ["In", 0.25, 0.0, 0.1693], ["Al", 0.0, 0.75, 0.1693], ["In", 0.25, 0.5, 0.1693], ["Al", 0.5, 0.25, 0.1693], ["In", 0.75, 0.0, 0.1693], ["Al", 0.5, 0.75, 0.1693], ["In", 0.75, 0.5, 0.1693], ["As", 0.1142, 0.125, 0.127], ["As", 0.3858, 0.375, 0.127], ["As", 0.1142, 0.625, 0.127], ["As", 0.3858, 0.875, 0.127], ["As", 0.6142, 0.125, 0.127], ["As", 0.8858, 0.375, 0.127], ["As", 0.6142, 0.625, 0.127], ["As", 0.8858, 0.875, 0.127], ["Al", 0.9944, 0.0001, 0.0846], ["In", 0.2549, 0.2428, 0.0873], ["Al", 0.995, 0.5088, 0.0883], ["In", 0.2461, 0.7527, 0.0835], ["Al", 0.4981, 0.0018, 0.0851], ["In", 0.7466, 0.2534, 0.086], ["Al", 0.5005, 0.503, 0.086], ["In", 0.7433, 0.7607, 0.0829], ["As", 0.1109, 0.3791, 0.0523], ["As", 0.3952, 0.1383, 0.0431], ["As", 0.1002, 0.8731, 0.0405], ["As", 0.4011, 0.6384, 0.0415], ["As", 0.6015, 0.3692, 0.0428], ["As", 0.8776, 0.1276, 0.0424], ["As", 0.5876, 0.8659, 0.0421], ["As", 0.8954, 0.632, 0.0445], ["Al", 0.0129, 0.2544, 0.0095], ["In", 0.2526, 0.0037, 0.0115], ["Al", 0.9787, 0.7583, 0.9937], ["In", 0.277, 0.4749, 0.019], ["Al", 0.501, 0.2677, 0.9872], ["In", 0.6997, 0.0265, 0.0123], ["Al", 0.4056, 0.7454, 0.9768], ["In", 0.7344, 0.5174, 0.0145], ["Si", 0.1696, 0.7072, 0.7968], ["Si", 0.9981, 0.3464, 0.8514], ["O", 0.8538, 0.8963, 0.7723], ["Si", 0.5804, 0.1201, 0.6373], ["Si", 0.636, 0.5162, 0.6644], ["Si", 0.1282, 0.9425, 0.6505], ["O", 0.9418, 0.3973, 0.7493], ["Si", 0.6482, 0.6849, 0.9429], ["O", 0.7107, 0.7623, 0.8079], ["Al", 0.3752, 0.2713, 0.522], ["Si", 0.4545, 0.2862, 0.7971], ["Si", 0.9089, 0.4096, 0.4849], ["O", 0.3642, 0.4115, 0.9065], ["O", 0.3388, 0.3713, 0.622], ["O", 0.7882, 0.2342, 0.9357], ["O", 0.8253, 0.0464, 0.7232], ["O", 0.8274, 0.9185, 0.8436], ["O", 0.2747, 0.6102, 0.5119], ["Si", 0.2965, 0.1079, 0.7698], ["O", 0.401, 0.222, 0.5681], ["O", 0.2668, 0.9412, 0.6584], ["O", 0.9568, 0.3269, 0.9706], ["Si", 0.2041, 0.9582, 0.5706], ["Si", 0.9229, 0.2592, 0.9316], ["Si", 0.1424, 0.1555, 0.9478], ["O", 0.1116, 0.9334, 0.6039], ["Si", 0.0632, 0.1078, 0.8176], ["O", 0.1376, 0.5871, 0.704], ["Si", 0.1405, 0.1954, 0.5334], ["Si", 0.7296, 0.1395, 0.7123], ["O", 0.6426, 0.9747, 0.7981], ["O", 0.5087, 0.2369, 0.6366], ["Si", 0.8223, 0.8416, 0.569], ["O", 0.0837, 0.1617, 0.4402], ["O", 0.7754, 0.9684, 0.5669], ["O", 0.7316, 0.779, 0.9218], ["Si", 0.3881, 0.2469, 0.6131], ["Si", 0.6441, 0.5057, 0.8776], ["Si", 0.1632, 0.5462, 0.8556], ["O", 0.8025, 0.2555, 0.715], ["O", 0.2281, 0.0486, 0.9456], ["O", 0.1692, 0.6126, 0.4396], ["O", 0.7865, 0.4627, 0.4736], ["O", 0.3572, 0.414, 0.5282], ["O", 0.6215, 0.121, 0.7417], ["O", 0.419, 0.0338, 0.7723], ["Si", 0.9342, 0.7378, 0.5054], ["O", 0.0141, 0.1513, 0.9302], ["O", 0.6935, 0.1367, 0.5227], ["Si", 0.1766, 0.6209, 0.9432], ["Si", 0.3532, 0.0134, 0.6312], ["Si", 0.9185, 0.005, 0.7538], ["O", 0.7482, 0.4477, 0.6519], ["O", 0.3496, 0.8832, 0.9772], ["O", 0.8877, 0.9512, 0.9112], ["Si", 0.2116, 0.6402, 0.6662], ["O", 0.206, 0.2658, 0.9296], ["O", 0.8643, 0.6265, 0.5202], ["O", 0.0983, 0.4338, 0.8667], ["Si", 0.6147, 0.4602, 0.755], ["Si", 0.161, 0.7934, 0.8752], ["Si", 0.0453, 0.4103, 0.5643], ["O", 0.2105, 0.7895, 0.8319], ["O", 0.9598, 0.3713, 0.6747], ["Si", 0.2853, 0.5148, 0.5463], ["Si", 0.6654, 0.278, 0.9184], ["O", 0.6234, 0.3361, 0.4967], ["O", 0.0433, 0.8476, 0.667], ["O", 0.3602, 0.3488, 0.979], ["O", 0.2674, 0.6516, 0.7696], ["O", 0.1199, 0.9506, 0.4684], ["O", 0.1149, 0.2898, 0.5654], ["O", 0.3577, 0.5604, 0.5834], ["Si", 0.3985, 0.4482, 0.863], ["Si", 0.9418, 0.9304, 0.8688], ["Si", 0.1897, 0.6879, 0.7309], ["O", 0.5719, 0.5243, 0.4587], ["O", 0.6112, 0.1561, 0.9045], ["O", 0.1929, 0.4813, 0.9509], ["Si", 0.391, 0.4989, 0.6242], ["O", 0.8875, 0.2782, 0.4652], ["Si", 0.2819, 0.3744, 0.9401], ["Al", 0.7814, 0.665, 0.6308], ["O", 0.2393, 0.2312, 0.5015], ["Si", 0.7207, 0.6269, 0.803], ["O", 0.2578, 0.7843, 0.4703], ["O", 0.0063, 0.4682, 0.4608], ["O", 0.5128, 0.52, 0.8644], ["O", 0.5589, 0.1224, 0.9778], ["O", 0.0406, 0.9886, 0.7342], ["O", 0.0264, 0.8193, 0.8752], ["O", 0.7757, 0.5789, 0.5902], ["O", 0.9129, 0.0517, 0.4577], ["Si", 0.7543, 0.8911, 0.8043], ["O", 0.6146, 0.583, 0.7775], ["O", 0.72, 0.7582, 0.5538], ["Si", 0.6563, 0.4693, 0.4894], ["O", 0.9088, 0.4016, 0.8226], ["O", 0.3104, 0.1453, 0.6314], ["Si", 0.7991, 0.8865, 0.9388], ["O", 0.4787, 0.1704, 0.4995], ["O", 0.1921, 0.08, 0.8017], ["O", 0.6769, 0.372, 0.8845], ["O", 0.1327, 0.6709, 0.6305], ["O", 0.34, 0.2369, 0.7774], ["O", 0.8721, 0.8496, 0.9766], ["O", 0.9534, 0.0915, 0.7897], ["Si", 0.1009, 0.0968, 0.7122], ["O", 0.5225, 0.4948, 0.6376], ["O", 0.656, 0.5453, 0.5277], ["O", 0.1505, 0.4973, 0.5561], ["O", 0.5512, 0.9806, 0.5456], ["O", 0.6059, 0.4784, 0.7096], ["Si", 0.6136, 0.2007, 0.4919], ["O", 0.3208, 0.565, 0.6572], ["O", 0.5305, 0.956, 0.4652], ["O", 0.0672, 0.676, 0.9634], ["O", 0.6401, 0.1562, 0.4472], ["O", 0.1794, 0.0826, 0.5543], ["O", 0.2573, 0.7459, 0.6956], ["O", 0.5216, 0.7337, 0.9475], ["O", 0.1901, 0.8664, 0.5363], ["O", 0.0936, 0.0674, 0.6673], ["O", 0.6966, 0.6568, 0.9849], ["O", 0.9321, 0.8279, 0.5411], ["O", 0.7195, 0.5681, 0.8458], ["O", 0.3262, 0.9909, 0.4972], ["Si", 0.5775, 0.0589, 0.9353], ["O", 0.7284, 0.3975, 0.7729], ["O", 0.4676, 0.993, 0.9207], ["O", 0.6576, 0.5691, 0.9182], ["Si", 0.5564, 0.0716, 0.7792], ["O", 0.6946, 0.9812, 0.9492], ["O", 0.6482, 0.1142, 0.5973], ["O", 0.5409, 0.182, 0.8073], ["O", 0.2947, 0.6674, 0.957], ["O", 0.064, 0.6964, 0.4993], ["O", 0.8609, 0.7916, 0.6122], ["O", 0.2314, 0.1014, 0.729], ["O", 0.8786, 0.7923, 0.4675], ["O", 0.9339, 0.3239, 0.8915], ["O", 0.9508, 0.4, 0.5285], ["Al", 0.4679, 0.0083, 0.5059], ["O", 0.9103, 0.6182, 0.6523], ["O", 0.509, 0.3844, 0.7711], ["O", 0.5861, 0.3307, 0.9518], ["O", 0.0992, 0.757, 0.7604], ["O", 0.0625, 0.2367, 0.8344], ["Al", 0.9994, 0.7329, 0.6391], ["O", 0.1003, 0.6102, 0.8213], ["O", 0.032, 0.0253, 0.8544], ["Si", 0.9733, 0.1676, 0.4704], ["O", 0.1603, 0.6461, 0.8936], ["Al", 0.3305, 0.9452, 0.931], ["O", 0.975, 0.4397, 0.6012], ["Si", 0.2233, 0.9063, 0.4929], ["Si", 0.187, 0.6668, 0.4833], ["Si", 0.9327, 0.3079, 0.713], ["O", 0.0294, 0.2103, 0.7221], ["Si", 0.6642, 0.046, 0.5579], ["O", 0.0192, 0.1739, 0.5131], ["Al", 0.8959, 0.4633, 0.6426], ["O", 0.675, 0.1185, 0.6708], ["O", 0.38, 0.366, 0.447], ["Si", 0.7519, 0.6229, 0.5482], ["O", 0.488, 0.015, 0.6423], ["O", 0.4123, 0.3361, 0.8383], ["Si", 0.8566, 0.4438, 0.7812], ["O", 0.3316, 0.958, 0.5885], ["O", 0.6659, 0.6515, 0.6609], ["O", 0.2959, 0.5295, 0.8484], ["O", 0.1261, 0.1674, 0.9943], ["O", 0.2458, 0.8587, 0.9021], ["O", 0.8406, 0.5821, 0.7847]]}, "structure_after_r2scan": {"lattice_angstrom": [[11.771, 0.0, 0.0], [0.0, 11.771, 0.0], [0.0, 0.0, 34.763]], "sites_fractional": [["Al", 0.0386, 0.9917, 0.4339], ["In", 0.242, 0.2441, 0.4342], ["Al", 0.048, 0.5149, 0.4184], ["In", 0.2517, 0.7431, 0.4091], ["Al", 0.5467, 0.0301, 0.4255], ["In", 0.7588, 0.2377, 0.4127], ["Al", 0.4674, 0.4553, 0.4262], ["In", 0.7831, 0.7667, 0.4201], ["As", 0.1277, 0.3642, 0.3795], ["As", 0.3888, 0.1244, 0.3875], ["As", 0.1091, 0.8788, 0.3785], ["As", 0.406, 0.6189, 0.381], ["As", 0.6114, 0.3702, 0.38], ["As", 0.9023, 0.1175, 0.3754], ["As", 0.6296, 0.8804, 0.382], ["As", 0.898, 0.62, 0.3801], ["Al", 0.0025, 0.2545, 0.3372], ["In", 0.2574, 0.0073, 0.3402], ["Al", 0.9982, 0.7495, 0.3368], ["In", 0.2554, 0.5008, 0.3393], ["Al", 0.4955, 0.2449, 0.3397], ["In", 0.756, 0.0055, 0.3365], ["Al", 0.5084, 0.7538, 0.339], ["In", 0.7497, 0.4987, 0.3394], ["As", 0.1142, 0.125, 0.2963], ["As", 0.3858, 0.375, 0.2963], ["As", 0.1142, 0.625, 0.2963], ["As", 0.3858, 0.875, 0.2963], ["As", 0.6142, 0.125, 0.2963], ["As", 0.8858, 0.375, 0.2963], ["As", 0.6142, 0.625, 0.2963], ["As", 0.8858, 0.875, 0.2963], ["Al", 0.0, 0.0, 0.254], ["In", 0.25, 0.25, 0.254], ["Al", 0.0, 0.5, 0.254], ["In", 0.25, 0.75, 0.254], ["Al", 0.5, 0.0, 0.254], ["In", 0.75, 0.25, 0.254], ["Al", 0.5, 0.5, 0.254], ["In", 0.75, 0.75, 0.254], ["As", 0.1142, 0.375, 0.2116], ["As", 0.3858, 0.125, 0.2116], ["As", 0.1142, 0.875, 0.2116], ["As", 0.3858, 0.625, 0.2116], ["As", 0.6142, 0.375, 0.2116], ["As", 0.8858, 0.125, 0.2116], ["As", 0.6142, 0.875, 0.2116], ["As", 0.8858, 0.625, 0.2116], ["Al", 0.0, 0.25, 0.1693], ["In", 0.25, 0.0, 0.1693], ["Al", 0.0, 0.75, 0.1693], ["In", 0.25, 0.5, 0.1693], ["Al", 0.5, 0.25, 0.1693], ["In", 0.75, 0.0, 0.1693], ["Al", 0.5, 0.75, 0.1693], ["In", 0.75, 0.5, 0.1693], ["As", 0.1142, 0.125, 0.127], ["As", 0.3858, 0.375, 0.127], ["As", 0.1142, 0.625, 0.127], ["As", 0.3858, 0.875, 0.127], ["As", 0.6142, 0.125, 0.127], ["As", 0.8858, 0.375, 0.127], ["As", 0.6142, 0.625, 0.127], ["As", 0.8858, 0.875, 0.127], ["Al", 0.9937, 0.9995, 0.084], ["In", 0.2525, 0.2451, 0.0865], ["Al", 0.9954, 0.5078, 0.0875], ["In", 0.2451, 0.7525, 0.0832], ["Al", 0.4979, 0.0014, 0.0845], ["In", 0.7442, 0.2546, 0.0857], ["Al", 0.5011, 0.5019, 0.0852], ["In", 0.7416, 0.7612, 0.0831], ["As", 0.1085, 0.3787, 0.0496], ["As", 0.3889, 0.1348, 0.0416], ["As", 0.0947, 0.8677, 0.0394], ["As", 0.4009, 0.6399, 0.0408], ["As", 0.5963, 0.3649, 0.0411], ["As", 0.8736, 0.1264, 0.042], ["As", 0.5858, 0.863, 0.0412], ["As", 0.8908, 0.6305, 0.044], ["Al", 0.0076, 0.2512, 0.008], ["In", 0.2461, 0.9981, 0.0097], ["Al", 0.9704, 0.7528, 0.9923], ["In", 0.2753, 0.4767, 0.017], ["Al", 0.4894, 0.2597, 0.9862], ["In", 0.6972, 0.0243, 0.0108], ["Al", 0.3937, 0.7344, 0.974], ["In", 0.7324, 0.5125, 0.0134], ["Si", 0.1578, 0.6932, 0.7952], ["Si", 0.9859, 0.3348, 0.8504], ["O", 0.8432, 0.8818, 0.7721], ["Si", 0.5695, 0.097, 0.638], ["Si", 0.6278, 0.5, 0.6628], ["Si", 0.1146, 0.9241, 0.6524], ["O", 0.9274, 0.3846, 0.7471], ["Si", 0.6372, 0.6753, 0.9418], ["O", 0.6968, 0.7485, 0.8057], ["Al", 0.3635, 0.2415, 0.5253], ["Si", 0.4431, 0.2744, 0.7958], ["Si", 0.8999, 0.3933, 0.4841], ["O", 0.3511, 0.3992, 0.9047], ["O", 0.331, 0.3518, 0.6224], ["O", 0.776, 0.2268, 0.9354], ["O", 0.8156, 0.0313, 0.7231], ["O", 0.8141, 0.9034, 0.8429], ["O", 0.2707, 0.5803, 0.5087], ["Si", 0.2842, 0.0959, 0.7695], ["O", 0.3896, 0.1943, 0.5709], ["O", 0.2526, 0.9234, 0.6608], ["O", 0.9484, 0.3204, 0.9688], ["Si", 0.1928, 0.9364, 0.5728], ["Si", 0.911, 0.2506, 0.9307], ["Si", 0.1307, 0.1458, 0.9463], ["O", 0.0991, 0.9121, 0.6057], ["Si", 0.0508, 0.0957, 0.8172], ["O", 0.1318, 0.568, 0.7024], ["Si", 0.1282, 0.1721, 0.5341], ["Si", 0.7191, 0.1223, 0.7117], ["O", 0.6315, 0.9622, 0.7971], ["O", 0.4997, 0.2152, 0.6382], ["Si", 0.8177, 0.8271, 0.5682], ["O", 0.0795, 0.1451, 0.4406], ["O", 0.7725, 0.955, 0.5657], ["O", 0.7196, 0.7704, 0.9208], ["Si", 0.378, 0.2254, 0.6156], ["Si", 0.6328, 0.4955, 0.877], ["Si", 0.1513, 0.5345, 0.8543], ["O", 0.7899, 0.2398, 0.713], ["O", 0.2153, 0.0379, 0.9434], ["O", 0.1589, 0.6007, 0.4382], ["O", 0.7741, 0.4399, 0.4737], ["O", 0.353, 0.3859, 0.5265], ["O", 0.6099, 0.1076, 0.7406], ["O", 0.4071, 0.0222, 0.7714], ["Si", 0.931, 0.7206, 0.5047], ["O", 0.0016, 0.1421, 0.9291], ["O", 0.6834, 0.1234, 0.5231], ["Si", 0.1627, 0.6101, 0.9415], ["Si", 0.3404, 0.9943, 0.6339], ["Si", 0.9078, 0.9909, 0.7541], ["O", 0.7401, 0.4328, 0.6495], ["O", 0.3376, 0.8718, 0.9749], ["O", 0.8753, 0.9418, 0.91], ["Si", 0.2045, 0.6232, 0.6648], ["O", 0.1953, 0.2549, 0.9277], ["O", 0.853, 0.6121, 0.5171], ["O", 0.086, 0.4224, 0.8653], ["Si", 0.6032, 0.4452, 0.7534], ["Si", 0.1482, 0.7822, 0.8736], ["Si", 0.0385, 0.39, 0.5635], ["O", 0.1953, 0.7781, 0.8299], ["O", 0.9499, 0.3526, 0.6729], ["Si", 0.2814, 0.4881, 0.5442], ["Si", 0.653, 0.2684, 0.9176], ["O", 0.6061, 0.3228, 0.4976], ["O", 0.0312, 0.8281, 0.6689], ["O", 0.3478, 0.343, 0.9773], ["O", 0.2577, 0.6363, 0.7688], ["O", 0.116, 0.9312, 0.4701], ["O", 0.1019, 0.2665, 0.5661], ["O", 0.3538, 0.5357, 0.5809], ["Si", 0.3876, 0.4393, 0.8621], ["Si", 0.9287, 0.9175, 0.868], ["Si", 0.1822, 0.6696, 0.7296], ["O", 0.5648, 0.5111, 0.4576], ["O", 0.6005, 0.1464, 0.9031], ["O", 0.1768, 0.4706, 0.9473], ["Si", 0.3839, 0.4793, 0.6227], ["O", 0.8821, 0.2612, 0.4643], ["Si", 0.2686, 0.3649, 0.9386], ["Al", 0.7737, 0.6481, 0.6294], ["O", 0.2289, 0.2079, 0.5029], ["Si", 0.7076, 0.613, 0.8014], ["O", 0.2514, 0.7641, 0.472], ["O", 0.99, 0.4555, 0.4578], ["O", 0.5009, 0.5127, 0.8648], ["O", 0.5492, 0.1148, 0.9764], ["O", 0.0306, 0.974, 0.7349], ["O", 0.0132, 0.8062, 0.8742], ["O", 0.7687, 0.5653, 0.5881], ["O", 0.9081, 0.0331, 0.456], ["Si", 0.7418, 0.8771, 0.8036], ["O", 0.602, 0.568, 0.7756], ["O", 0.7143, 0.7465, 0.552], ["Si", 0.6441, 0.4541, 0.4893], ["O", 0.8984, 0.3889, 0.8207], ["O", 0.2988, 0.1266, 0.6346], ["Si", 0.7871, 0.8775, 0.938], ["O", 0.4685, 0.1507, 0.4999], ["O", 0.1793, 0.068, 0.8011], ["O", 0.6644, 0.3614, 0.8832], ["O", 0.1244, 0.6567, 0.6296], ["O", 0.3272, 0.2247, 0.7772], ["O", 0.8618, 0.8426, 0.9756], ["O", 0.9407, 0.0799, 0.7892], ["Si", 0.0888, 0.0824, 0.7124], ["O", 0.5154, 0.4759, 0.6357], ["O", 0.645, 0.5349, 0.5265], ["O", 0.1469, 0.4716, 0.5543], ["O", 0.5495, 0.9571, 0.5433], ["O", 0.5982, 0.4631, 0.7078], ["Si", 0.6022, 0.1875, 0.4928], ["O", 0.3136, 0.5498, 0.6543], ["O", 0.5225, 0.9429, 0.4625], ["O", 0.0545, 0.6693, 0.9609], ["O", 0.6307, 0.1474, 0.4475], ["O", 0.1654, 0.0581, 0.5546], ["O", 0.2511, 0.7271, 0.6944], ["O", 0.5083, 0.7196, 0.9443], ["O", 0.1833, 0.8434, 0.5385], ["O", 0.0787, 0.0501, 0.6676], ["O", 0.6836, 0.6503, 0.9841], ["O", 0.9268, 0.8111, 0.5401], ["O", 0.707, 0.5546, 0.844], ["O", 0.3215, 0.9673, 0.4989], ["Si", 0.5661, 0.0499, 0.9343], ["O", 0.7162, 0.3826, 0.7716], ["O", 0.4558, 0.9845, 0.9195], ["O", 0.6527, 0.5595, 0.9172], ["Si", 0.5446, 0.059, 0.7783], ["O", 0.6836, 0.9729, 0.9478], ["O", 0.6333, 0.0907, 0.5973], ["O", 0.5296, 0.1704, 0.8059], ["O", 0.2816, 0.6527, 0.9565], ["O", 0.0597, 0.6728, 0.5011], ["O", 0.8546, 0.7753, 0.6113], ["O", 0.2197, 0.0894, 0.7284], ["O", 0.8881, 0.7765, 0.4651], ["O", 0.9196, 0.313, 0.89], ["O", 0.9474, 0.3831, 0.5267], ["Al", 0.4633, 0.9868, 0.5049], ["O", 0.9019, 0.6005, 0.6509], ["O", 0.4967, 0.3687, 0.7678], ["O", 0.5715, 0.3221, 0.95], ["O", 0.0895, 0.7398, 0.7577], ["O", 0.0501, 0.2244, 0.8338], ["Al", 0.9907, 0.7163, 0.6392], ["O", 0.0883, 0.5965, 0.8195], ["O", 0.0195, 0.0114, 0.8533], ["Si", 0.9658, 0.1497, 0.4698], ["O", 0.1487, 0.6357, 0.8917], ["Al", 0.3185, 0.9352, 0.9291], ["O", 0.9671, 0.4247, 0.5996], ["Si", 0.2172, 0.8846, 0.4955], ["Si", 0.1807, 0.6452, 0.4831], ["Si", 0.9201, 0.2924, 0.7118], ["O", 0.0162, 0.1953, 0.7217], ["Si", 0.6574, 0.0278, 0.5574], ["O", 0.0079, 0.1526, 0.5129], ["Al", 0.8883, 0.4465, 0.6413], ["O", 0.6674, 0.0942, 0.6702], ["O", 0.3619, 0.3682, 0.44], ["Si", 0.7431, 0.6108, 0.5464], ["O", 0.4759, 0.9938, 0.6439], ["O", 0.4053, 0.3293, 0.8365], ["Si", 0.8442, 0.4304, 0.7797], ["O", 0.3193, 0.9397, 0.5911], ["O", 0.6568, 0.6353, 0.6587], ["O", 0.2841, 0.5189, 0.8468], ["O", 0.1178, 0.1603, 0.9927], ["O", 0.2349, 0.8466, 0.9002], ["O", 0.827, 0.5685, 0.7825]]}, "definitions": "The barrier for holes is the channel's valence edge less the insulator's, and that for electrons is the insulator's conduction edge less the channel's. By our own rule, the glass's valence edge passes over one filled level for every 20 anions, which in oxides usually puts it 0.2 to 0.7 eV under the highest, and with nitrogen can put it further. Its conduction edge passes over up to as many empty levels that are spread over fewer than ten atoms.", "run_times": ["r²SCAN and HSE06 on the channel's crystal in our DFT code (8 atoms): 322 s on 16 vCPUs (Intel Xeon).", "melt, quench and vibrations of the glass with PET-MAD, 6 runs (118 atoms): 2,426 to 2,746 s each on 4 vCPUs (AMD EPYC).", "r²SCAN relaxation of the glass in our DFT code, 6 runs (118 atoms): 82 to 181 s each on 16 vCPUs (AMD EPYC, Intel Xeon).", "levels of the glass in our DFT code, once with HSE06 and twice with dielectric-dependent PBE0, 6 runs (118 atoms): 219 to 574 s each on 16 vCPUs (AMD EPYC, Intel Xeon).", "melt and quench of the insulator on the channel with PET-MAD, 10 runs (262 atoms): 697 to 2,441 s each on 16 vCPUs (AMD EPYC, Intel Xeon).", "r²SCAN relaxation of the stack in our DFT code, 10 runs (262 atoms): 252 to 431 s each on 16 vCPUs (AMD EPYC, Intel Xeon)."]}